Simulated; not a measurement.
{"formula": "Na2SO3", "space_group": "P-3", "property": "band gap under pressure", "method": {"name": "r²SCAN, from cells of slightly less and more volume with the shape and atoms relaxed, at 0 K", "program": "dft", "known_error": "In our tests of r²SCAN on nine mostly stiff crystals without moments, the gap's dE/d ln V was on average 1.0 eV from the measured one and its dE/dP 7 meV per GPa, though a soft crystal's error per GPa can be many times that."}, "notes": ["The remaining notes are on the crystal's structure and ground state.", "The gap in r²SCAN is typically 20 to 30% too narrow, by our tests."], "caution": "Some of these results are doubtful; see the notes after them.", "structure": {"cell": {"a": 5.45, "c": 6.051}, "sites": [["Na", "1a", 0, 0, 0], ["Na", "1b", 0, 0, 0.5], ["Na", "2d", "1/3", "2/3", 0.1598], ["S", "2d", "1/3", "2/3", 0.664], ["O", "6g", 0.1213, 0.3809, 0.7669]], "relaxed_in": "r²SCAN", "starting_structure": "a calculated one from the Materials Project"}, "values": {"gap_slope_with_pressure_meV_per_GPa": 12.4, "gap_slope_with_log_volume_eV": -0.56, "least_direct_gap_slope_with_log_volume_eV": -1.14, "hydrostatic_bulk_modulus_GPa": 45.2}, "ground_state": {"method": "r²SCAN", "program": "dft", "energy_above_hull_meV_per_atom": 69, "band_gap_eV": 5.4, "magnetic_order": "none"}, "notes_on_the_results": {"notes": ["With 2% less and more volume (steps of 0.02 in ln V), and the shape and atoms relaxed, the pressure changes by +0.95 and −0.85 GPa, which is a bulk modulus of 45.2 GPa. Each 1% of volume changes a by 0.23% and c by 0.55%.", "The r²SCAN gap changes by +10 meV when squeezed and by −12 meV when stretched, so dE/d ln V is −0.56 eV and dE/dP is 12.4 meV per GPa.", "The least direct gap changes by +22 meV when squeezed and by −24 meV when stretched, so its dE/d ln V is −1.14 eV and its dE/dP is 25.3 meV per GPa.", "A slope of under 1 eV in the volume is within the method's error, so even its sign is unsure.", "The remaining notes are on the crystal's structure and ground state.", "Learned potentials relaxed some other structures of this formula and put them higher, and DFT didn't calculate them, so one may still be lower."]}, "run_times": {"this_property": ["r²SCAN relaxation in a fixed cell, 5 runs (12 atoms, 294 k-points): from 7 s (1 step) to 12 s (5 steps) on 16 vCPUs (AMD EPYC), summing to 46 s.", "r²SCAN single point with band energies, 3 runs (12 atoms, 72 k-points, bands at 57 k-points): 9 to 11 s each on 4 vCPUs (AMD EPYC), summing to 29 s.", "Together these used 14 vCPU-minutes."]}}